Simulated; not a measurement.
{"formula": "CaAl2SiO6", "space_group": "P1", "property": "electric field gradients and quadrupole couplings", "method": {"name": "r²SCAN", "program": "dft", "known_error": "In our tests on 74 crystals, 83 quadrupole couplings of various elements lay typically 10% from the measured ones, and within 25% four times in five, though small ones can be far off."}, "notes": ["The gradients are for atoms at rest. Vzz is the tensor's principal value of largest size. A coupling is the size of eQVzz/h, for the isotope's tabulated quadrupole moment Q (Stone, IAEA, INDC(NDS)-0833, 2021). A site's number counts its element's sites in the structure's order.", "The remaining notes are on the crystal's structure and ground state.", "The gap in r²SCAN is typically 20 to 30% too narrow, by our tests."], "caution": "Some of these results are doubtful; see the notes after them.", "structure": {"cell": {"a": 5.28, "b": 8.648, "c": 9.615, "alpha": 90.12, "beta": 106.12, "gamma": 90.59}, "sites": [["Ca", "1a", 0, 0, 0], ["Ca", "1a", -0.0019, 0.4961, 0.502], ["Ca", "1a", 0.5036, 0.8744, 0.498], ["Ca", "1a", 0.5082, 0.3776, 0], ["Al", "1a", 0.0011, 0.5956, -0.0012], ["Al", "1a", 0.0095, 0.0969, 0.498], ["Al", "1a", 0.041, 0.283, 0.2143], ["Al", "1a", 0.4616, 0.5856, 0.2845], ["Al", "1a", 0.4666, 0.0895, 0.7876], ["Al", "1a", 0.4903, 0.2794, 0.5042], ["Al", "1a", 0.5071, 0.7755, 0.0013], ["Al", "1a", 0.5371, 0.5922, 0.715], ["Si", "1a", 0.0355, 0.7859, 0.7089], ["Si", "1a", 0.5391, 0.0876, 0.21], ["Si", "1a", 0.9672, 0.2841, 0.7891], ["Si", "1a", 0.971, 0.7808, 0.2922], ["O", "1a", 0.0557, 0.4548, 0.8552], ["O", "1a", 0.0646, 0.9478, 0.3648], ["O", "1a", 0.1214, 0.7735, 0.8871], ["O", "1a", 0.1233, 0.2648, 0.4017], ["O", "1a", 0.2243, 0.1756, 0.854], ["O", "1a", 0.2254, 0.6701, 0.3566], ["O", "1a", 0.2647, 0.7154, 0.6457], ["O", "1a", 0.2838, 0.1984, 0.1478], ["O", "1a", 0.3669, 0.6097, 0.0953], ["O", "1a", 0.3772, 0.1011, 0.5985], ["O", "1a", 0.4286, 0.4182, 0.6336], ["O", "1a", 0.4418, 0.92, 0.1388], ["O", "1a", 0.5637, 0.4134, 0.3713], ["O", "1a", 0.5724, 0.9203, 0.8775], ["O", "1a", 0.6362, 0.0971, 0.3885], ["O", "1a", 0.6384, 0.6099, 0.9031], ["O", "1a", 0.7394, 0.7088, 0.3542], ["O", "1a", 0.7425, 0.2138, 0.8576], ["O", "1a", 0.7648, 0.1595, 0.1429], ["O", "1a", 0.7766, 0.6756, 0.6431], ["O", "1a", 0.871, 0.265, 0.6114], ["O", "1a", 0.8844, 0.7734, 0.1146], ["O", "1a", 0.9425, 0.4549, 0.1281], ["O", "1a", 0.9484, 0.9533, 0.6366]], "relaxed_in": "r²SCAN", "starting_structure": "a calculated one from the Open Quantum Materials Database"}, "values": {"sites": {"Ca1": {"Vzz_1e21_V_per_m2": 3.77, "asymmetry": 0.46, "isotope": "43Ca", "quadrupole_coupling_size_MHz": 3.72, "highest_NQR_line_MHz": 0.78}, "Ca2": {"Vzz_1e21_V_per_m2": 4.27, "asymmetry": 0.3, "isotope": "43Ca", "quadrupole_coupling_size_MHz": 4.21, "highest_NQR_line_MHz": 0.893}, "Ca3": {"Vzz_1e21_V_per_m2": 3.4, "asymmetry": 0.38, "isotope": "43Ca", "quadrupole_coupling_size_MHz": 3.36, "highest_NQR_line_MHz": 0.709}, "Ca4": {"Vzz_1e21_V_per_m2": 3.84, "asymmetry": 0.4, "isotope": "43Ca", "quadrupole_coupling_size_MHz": 3.79, "highest_NQR_line_MHz": 0.799}, "Al1": {"Vzz_1e21_V_per_m2": 2.01, "asymmetry": 0.6, "Vzz_axis": "at 84° to its shortest bond (to O)", "isotope": "27Al", "quadrupole_coupling_size_MHz": 7.14, "highest_NQR_line_MHz": 2.02}, "Al2": {"Vzz_1e21_V_per_m2": 1.21, "asymmetry": 0.46, "Vzz_axis": "towards a neighbouring O", "isotope": "27Al", "quadrupole_coupling_size_MHz": 4.28, "highest_NQR_line_MHz": 1.24}, "Al3": {"Vzz_1e21_V_per_m2": -2.73, "asymmetry": 0.5, "Vzz_axis": "at 21° to its shortest bond (to O)", "isotope": "27Al", "quadrupole_coupling_size_MHz": 9.67, "highest_NQR_line_MHz": 2.78}, "Al4": {"Vzz_1e21_V_per_m2": -2.76, "asymmetry": 0.42, "Vzz_axis": "at 18° to its shortest bond (to O)", "isotope": "27Al", "quadrupole_coupling_size_MHz": 9.8, "highest_NQR_line_MHz": 2.84}, "Al5": {"Vzz_1e21_V_per_m2": -2.67, "asymmetry": 0.49, "Vzz_axis": "at 21° to its shortest bond (to O)", "isotope": "27Al", "quadrupole_coupling_size_MHz": 9.46, "highest_NQR_line_MHz": 2.72}, "Al6": {"Vzz_1e21_V_per_m2": -1.45, "asymmetry": 0.48, "Vzz_axis": "towards a neighbouring O", "isotope": "27Al", "quadrupole_coupling_size_MHz": 5.14, "highest_NQR_line_MHz": 1.48}, "Al7": {"Vzz_1e21_V_per_m2": -2.16, "asymmetry": 0.96, "Vzz_axis": "towards a neighbouring O", "isotope": "27Al", "quadrupole_coupling_size_MHz": 7.66, "highest_NQR_line_MHz": 2.04}, "Al8": {"Vzz_1e21_V_per_m2": -2.76, "asymmetry": 0.48, "Vzz_axis": "at 20° to its shortest bond (to O)", "isotope": "27Al", "quadrupole_coupling_size_MHz": 9.78, "highest_NQR_line_MHz": 2.82}, "Si1": {"Vzz_1e21_V_per_m2": -1.6, "asymmetry": 0.67}, "Si2": {"Vzz_1e21_V_per_m2": -1.68, "asymmetry": 0.41}, "Si3": {"Vzz_1e21_V_per_m2": -1.8, "asymmetry": 0.45}, "Si4": {"Vzz_1e21_V_per_m2": -1.59, "asymmetry": 0.56}, "O1": {"Vzz_1e21_V_per_m2": 6.48, "asymmetry": 0.14, "isotope": "17O", "quadrupole_coupling_size_MHz": 4.01, "highest_NQR_line_MHz": 1.2}, "O2": {"Vzz_1e21_V_per_m2": 6.49, "asymmetry": 0.16, "isotope": "17O", "quadrupole_coupling_size_MHz": 4.02, "highest_NQR_line_MHz": 1.2}, "O3": {"Vzz_1e21_V_per_m2": 5.51, "asymmetry": 0.55, "isotope": "17O", "quadrupole_coupling_size_MHz": 3.41, "highest_NQR_line_MHz": 0.971}, "O4": {"Vzz_1e21_V_per_m2": -3.06, "asymmetry": 0.44, "isotope": "17O", "quadrupole_coupling_size_MHz": 1.9, "highest_NQR_line_MHz": 0.55}, "O5": {"Vzz_1e21_V_per_m2": 5.54, "asymmetry": 0.29, "isotope": "17O", "quadrupole_coupling_size_MHz": 3.43, "highest_NQR_line_MHz": 1.01}, "O6": {"Vzz_1e21_V_per_m2": 5.34, "asymmetry": 0.34, "isotope": "17O", "quadrupole_coupling_size_MHz": 3.31, "highest_NQR_line_MHz": 0.971}, "O7": {"Vzz_1e21_V_per_m2": 5.38, "asymmetry": 0.34, "isotope": "17O", "quadrupole_coupling_size_MHz": 3.33, "highest_NQR_line_MHz": 0.977}, "O8": {"Vzz_1e21_V_per_m2": 5.58, "asymmetry": 0.37, "isotope": "17O", "quadrupole_coupling_size_MHz": 3.46, "highest_NQR_line_MHz": 1.01}, "O9": {"Vzz_1e21_V_per_m2": -3.77, "asymmetry": 0.31, "isotope": "17O", "quadrupole_coupling_size_MHz": 2.33, "highest_NQR_line_MHz": 0.687}, "O10": {"Vzz_1e21_V_per_m2": -3.18, "asymmetry": 0.15, "isotope": "17O", "quadrupole_coupling_size_MHz": 1.97, "highest_NQR_line_MHz": 0.588}, "O11": {"Vzz_1e21_V_per_m2": 3.77, "asymmetry": 0.33, "isotope": "17O", "quadrupole_coupling_size_MHz": 2.34, "highest_NQR_line_MHz": 0.687}, "O12": {"Vzz_1e21_V_per_m2": 6.7, "asymmetry": 0.2, "isotope": "17O", "quadrupole_coupling_size_MHz": 4.14, "highest_NQR_line_MHz": 1.23}, "O13": {"Vzz_1e21_V_per_m2": 4.53, "asymmetry": 0.39, "isotope": "17O", "quadrupole_coupling_size_MHz": 2.8, "highest_NQR_line_MHz": 0.818}, "O14": {"Vzz_1e21_V_per_m2": 4.41, "asymmetry": 0.36, "isotope": "17O", "quadrupole_coupling_size_MHz": 2.73, "highest_NQR_line_MHz": 0.799}, "O15": {"Vzz_1e21_V_per_m2": 5.7, "asymmetry": 0.62, "isotope": "17O", "quadrupole_coupling_size_MHz": 3.53, "highest_NQR_line_MHz": 0.994}, "O16": {"Vzz_1e21_V_per_m2": -3.79, "asymmetry": 0.11, "isotope": "17O", "quadrupole_coupling_size_MHz": 2.34, "highest_NQR_line_MHz": 0.702}, "O17": {"Vzz_1e21_V_per_m2": 5.42, "asymmetry": 0.36, "isotope": "17O", "quadrupole_coupling_size_MHz": 3.36, "highest_NQR_line_MHz": 0.983}, "O18": {"Vzz_1e21_V_per_m2": 5.19, "asymmetry": 0.36, "isotope": "17O", "quadrupole_coupling_size_MHz": 3.21, "highest_NQR_line_MHz": 0.94}, "O19": {"Vzz_1e21_V_per_m2": 5.32, "asymmetry": 0.29, "isotope": "17O", "quadrupole_coupling_size_MHz": 3.29, "highest_NQR_line_MHz": 0.971}, "O20": {"Vzz_1e21_V_per_m2": 5.45, "asymmetry": 0.34, "isotope": "17O", "quadrupole_coupling_size_MHz": 3.37, "highest_NQR_line_MHz": 0.99}, "O21": {"Vzz_1e21_V_per_m2": 5.46, "asymmetry": 0.8, "isotope": "17O", "quadrupole_coupling_size_MHz": 3.38, "highest_NQR_line_MHz": 0.924}, "O22": {"Vzz_1e21_V_per_m2": 5.08, "asymmetry": 0.72, "isotope": "17O", "quadrupole_coupling_size_MHz": 3.15, "highest_NQR_line_MHz": 0.872}, "O23": {"Vzz_1e21_V_per_m2": 3.93, "asymmetry": 0.34, "isotope": "17O", "quadrupole_coupling_size_MHz": 2.43, "highest_NQR_line_MHz": 0.714}, "O24": {"Vzz_1e21_V_per_m2": 6.88, "asymmetry": 0.16, "isotope": "17O", "quadrupole_coupling_size_MHz": 4.26, "highest_NQR_line_MHz": 1.27}}}, "ground_state": {"method": "r²SCAN", "program": "dft", "energy_above_hull_meV_per_atom": 21, "magnetic_order": "none"}, "notes_on_the_results": {"notes": ["By Löwdin's projections, Al3's p orbital along the axis of Vzz holds 0.41 electrons, and the two across it 0.41 each on average; Al4's p orbital along the axis of Vzz holds 0.41 electrons, and the two across it 0.40 each on average; Al8's p orbital along the axis of Vzz holds 0.41 electrons, and the two across it 0.40 each on average. These counts move charge from anions to cations, so they compare only between sites with like neighbours, and to about 0.03 electron. In our tests an imbalance of under 0.2 electron followed the gradient poorly.", "Where the asymmetry is near 1, Vzz's sign and axis say little."]}, "run_times": {"this_property": ["r²SCAN single point with electric field gradients (40 atoms, 90 k-points): 27 s on 16 vCPUs (AMD EPYC).", "r²SCAN single point (40 atoms, 90 k-points): 31 s on 16 vCPUs (AMD EPYC).", "Together these used 15 vCPU-minutes."]}}